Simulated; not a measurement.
{"formula": "CaSO4", "space_group": "I4_1/a", "property": "Bader charges", "method": {"name": "r²SCAN, with Bader's analysis of the density", "program": "our DFT code", "known_error": "In our tests on over 100 crystals, our DFT code's and VASP's mean charges of an element differed by 0.01 e in the median, and by about 0.3 e at most, in perchlorates, where our DFT code's match a calculation with all the electrons."}, "notes": ["A Bader charge is not an oxidation state: in a salt it's usually smaller, and in an alloy it also counts how the atoms share the space.", "Our own script averages the atoms' charges, and gives any maximum of the density on a bond between two like atoms of a non-metal or metalloid to those atoms.", "The remaining notes are on the crystal's structure and ground state.", "The gap in r²SCAN is typically 20 to 30% too narrow, by our tests."], "structure": {"origin_choice": 2, "cell": {"a": 4.856, "c": 11.601}, "sites": [["Ca", "4a", 0, 0.25, 0.125], ["S", "4b", 0, 0.25, 0.625], ["O", "16f", 0.1071, 0.0197, 0.6958]], "relaxed_in": "r²SCAN", "starting_structure": "a calculated one from the Open Quantum Materials Database"}, "values": {"mean_charges_e": {"Ca": 1.7, "S": 4.1, "O": -1.45}, "mean_basin_volumes_Å3": {"Ca": 11.8, "S": 3.2, "O": 13.3}}, "ground_state": {"method": "r²SCAN", "program": "our DFT code", "energy_above_hull_meV_per_atom": 51, "magnetic_order": "none"}, "notes_on_the_results": {"notes": ["The remaining notes are on the crystal's structure and ground state.", "The crystal lies 51 meV per atom above another structure of this formula, a measured one (COD 9017811) in space group Cmcm."]}, "run_times": {"this_property": ["Our DFT code, r²SCAN single point with Bader charges (12 atoms, 288 k-points): 23 s on 4 vCPUs (Intel Xeon)."]}}